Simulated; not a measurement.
{"formula": "NaI", "space_group": "Fm-3m", "property": "the optical frequencies, with the atoms that move in each", "method": {"name": "lattice dynamics at Γ, starting from the crystal as relaxed in r²SCANh", "program": "our DFT code", "run_in": "r²SCANh", "as_run": ["Our DFT code calculated the vibrations at Γ by perturbation theory in r²SCANh, for the relaxed crystal."], "in_general": "The harmonic frequencies at the zone centre of the primitive cell are calculated in the ground state's own method and magnetic order, for a metal or an insulator. They leave out the longitudinal shift, anharmonicity and the rest of the zone, so they can't show that a crystal is stable. Against 15 or more crystals' measurements, r²SCAN's and HSE06's highest frequency was typically 2 or 3% off, more if soft. Our DFT code gives the force constants, or VASP the forces on displaced atoms, from which our own scripts take them. The scripts impose the crystal's symmetry and the acoustic sum rule, and find the modes."}, "notes": ["Our DFT code calculated the vibrations at Γ by perturbation theory in r²SCANh, for the relaxed crystal."], "values": {"lowest_optical_vibration_at_Γ_in_cm⁻¹": 115, "highest_vibration_at_Γ_without_the_longitudinal_shift_in_cm⁻¹": 115}, "structure": {"cell": {"a": 6.461}, "sites": [["Na", "4a", 0, 0, 0], ["I", "4b", 0.5, 0.5, 0.5]], "relaxed_in": "r²SCANh", "starting_structure": "a measured one from the Crystallography Open Database"}, "notes_on_the_results": {"notes": ["Optical vibrations at Γ in cm⁻¹: 115 (×3). Its kinetic energy is 85% Na and 15% I. In a polar crystal these are the transverse frequencies.", "Each element's frequency in cm⁻¹, if one of its atoms moved in every primitive cell, all in step, with the other atoms held, as a root mean square over sites and directions: Na 106 and I 45. The root mean square of all the frequencies at Γ, with the three acoustic ones as zero, is 81 cm⁻¹."]}, "run_times": {"this_calculation": ["Our DFT code, r²SCANh DFPT Γ-point phonons with their ground state (2 atoms, 5×5×5 k-mesh): 44 s on 16 vCPUs (Intel Xeon)."]}}